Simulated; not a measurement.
{"formula": "Tm4Rh7Ge6", "space_group": "Im-3m", "property": "plasma frequency and Fermi velocity", "method": {"name": "r²SCAN", "program": "Our DFT code and BoltzTraP2 26.3.1", "known_error": "In our tests on 28 metals, its plasma frequencies missed the measured ones by 13% in the median and were mostly too high, most of all in the magnets Fe and FeSn, at 1.7 and 2.6 times the measured."}, "notes": ["BoltzTraP2 interpolated the bands from 84 irreducible k-points. The sums over the Fermi surface are at 300 K, without spin–orbit coupling. The plasma frequency is Drude's, unscreened. All electrons are taken to have one mean free path λ, which isn't calculated. Correlations that make electrons heavier are left out.", "The remaining notes are on the crystal's structure and ground state.", "Tm is calculated as trivalent, with its 4f electrons held in the core, so their moment and levels are left out. Its PAW file is pslibrary's, regenerated with an added f projector that was set by agreement with VASP."], "structure": {"cell": {"a": 8.277}, "sites": [["Tm", "8c", 0.25, 0.25, 0.25], ["Rh", "2a", 0, 0, 0], ["Rh", "12d", 0.25, 0, 0.5], ["Ge", "12e", 0.32, 0, 0]], "relaxed_in": "r²SCAN", "starting_structure": "a calculated one from the Open Quantum Materials Database"}, "values": {"plasma_frequency_eV": 2.82, "rms_fermi_velocity_1e5_m_per_s": 3.27, "resistivity_times_mean_free_path_1e-16_ohm_m2": 22.1}, "ground_state": {"method": "r²SCAN", "program": "our DFT code", "energy_above_hull_meV_per_atom": 0, "magnetic_order_without_4f_moments": "none"}, "notes_on_the_results": {"notes": ["On their own k-mesh, these sums have 0.47 states per eV and atom at the Fermi level."]}, "run_times": {"this_property": ["Our DFT code, r²SCAN single point with band energies (17 atoms, 6×6×6 k-mesh, bands at 20 k-points): 22 s on 4 vCPUs (AMD EPYC).", "Our DFT code, r²SCAN single point with band energies, 4 runs (17 atoms, 6×6×6 k-mesh): from 9 s (bands at 35 k-points) to 43 s (bands at 320 k-points) on 16 vCPUs (AMD EPYC), summing to 1.8 min.", "BoltzTraP2, band interpolation and Boltzmann transport, 3 runs (17 atoms): from 3 s (6 bands, 20 irreducible k-points) to 3 s (7 bands, 84 irreducible k-points) on 4 vCPUs (AMD EPYC), summing to 9 s.", "Together these used 31 vCPU-minutes."]}}